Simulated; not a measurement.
{"formula": "NaUO(PO4)", "space_group": "C2/c", "property": "band gap", "method": {"name": "HSE06, without phonons or spin–orbit coupling", "program": "dft", "known_error": "We have no test on such magnets, and in our tests on four magnetic dioxides of actinides HSE06 missed the measured gap by 0.3 eV on average."}, "notes": ["Spin–orbit coupling, which is left out, splits a partly filled f shell, and may change this gap markedly.", "Coordinates of k are in the reciprocal axes of the conventional cell.", "The remaining notes are on the crystal's structure and ground state.", "The ground state's moments on uranium are the spins alone, without the orbital moments that spin–orbit coupling brings. The real moments on uranium, and their order, may be quite different, or they may vanish.", "r²SCAN+U can choose the wrong magnetic order, or give one to a crystal that really has none."], "structure": {"cell": {"a": 7.195, "b": 9.074, "c": 7.839, "beta": 112.95}, "sites": [["Na", "4e", 0, 0.3384, 0.25], ["U", "4a", 0, 0, 0], ["P", "4e", 0, 0.6703, 0.25], ["O", "4e", 0, 0.0889, 0.25], ["O", "8f", 0.0939, 0.2312, 0.6435], ["O", "8f", 0.1608, 0.4317, 0.8876]], "relaxed_in": "r²SCAN+U (U = 1 eV on uranium)", "starting_structure": "a calculated one from the Alexandria database"}, "values": {"band_gap_eV": 3.54, "gap_type": "direct", "valence_top_at": "Γ", "conduction_bottom_at": "Γ", "least_direct_gap_eV": 3.54, "band_gap_with_spin_orbit_eV": null, "sizes_of_the_largest_moments_within_atomic_spheres_μB": {"U": 1.63}}, "ground_state": {"method": "r²SCAN+U", "program": "dft", "energy_above_hull_meV_per_atom": 31, "band_gap_eV": 2.16, "band_gap_with_spin_orbit_eV": 1.83, "magnetic_order": "antiferromagnetic"}, "notes_on_the_results": {"notes": ["The valence bands are as high at the zone-boundary point k = (0.5, 0.5, 0), to within 0.01 eV.", "HSE06 with spin–orbit coupling isn't set up here for magnets. The change that the coupling makes in r²SCAN+U would leave a gap of 3.21 eV, but what it does to this partly filled shell there needn't hold in HSE06."]}, "run_times": {"this_property": ["HSE06 single point with band energies, 2 runs (16 atoms, 30 k-points, spin-polarised): 4.1 min (bands at 8 k-points) and 4.2 min (bands at 6 k-points) on 16 vCPUs (AMD EPYC).", "PBEsol+U single point, 2 runs (16 atoms, 12 k-points, spin-polarised): 6 to 25 s each on 4 vCPUs (AMD EPYC).", "PBEsol+U search for the lowest filling of the orbitals (16 atoms, 12 k-points, spin-polarised, light settings): 23 s on 4 vCPUs (AMD EPYC).", "Together these used 2.3 vCPU-hours."]}}